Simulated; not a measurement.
{"formula": "HfZrRh2", "space_group": "Amm2", "property": "electric field gradients and quadrupole couplings", "method": {"name": "r²SCAN", "program": "dft", "known_error": "In our tests on 74 crystals, 83 quadrupole couplings of various elements lay typically 10% from the measured ones, and within 25% four times in five, though small ones can be far off."}, "notes": ["The gradients are for atoms at rest. Vzz is the tensor's principal value of largest size. A coupling is the size of eQVzz/h, for the isotope's tabulated quadrupole moment Q (Stone, IAEA, INDC(NDS)-0833, 2021). A site's number counts its element's sites in the structure's order.", "Spin–orbit coupling is left out, which can move the gradients at and beside Hf. In our tests it moved some heavy elements' by next to nothing, and Bi's in Bi₂Se₃ by over half."], "caution": "Some of these results are doubtful; see the notes after them.", "values": {"sites": {"Hf": {"Vzz_1e21_V_per_m2": 8.59, "asymmetry": 0.7, "Vzz_axis": "along b", "isotope": "177Hf", "quadrupole_coupling_size_MHz": 700, "highest_NQR_line_MHz": 142}, "Zr": {"Vzz_1e21_V_per_m2": 4.26, "asymmetry": 0.74, "isotope": "91Zr", "quadrupole_coupling_size_MHz": 18.1, "highest_NQR_line_MHz": 5.01}, "Rh1": {"Vzz_1e21_V_per_m2": 2.35, "asymmetry": 0.71}, "Rh2": {"Vzz_1e21_V_per_m2": -3.99, "asymmetry": 0.0}}}, "structure": {"cell": {"a": 4.462, "b": 3.177, "c": 10.025}, "sites": [["Hf", "2a", 0, 0, 0], ["Zr", "2b", 0.5, 0, 0.2815], ["Rh", "2a", 0, 0, 0.7324], ["Rh", "2b", 0.5, 0, 0.5463]], "relaxed_in": "r²SCAN", "starting_structure": "a calculated one from the Open Quantum Materials Database"}, "ground_state": {"method": "r²SCAN", "program": "dft", "energy_above_hull_meV_per_atom": 54, "magnetic_order": "none"}, "notes_on_the_results": {"notes": ["At Zr, Rh1 and Rh2, a coarser mesh of k-points may change the gradient by up to a quarter, or by 0.04 × 10²¹ V/m² where it is small.", "The remaining notes are on the crystal's structure and ground state.", "The crystal lies 54 meV per atom above another structure of this formula, one from OQMD in space group Cmcm."]}, "run_times": {"this_property": ["r²SCAN single point with electric field gradients, 2 runs (4 atoms): 22 s (5,616 k-points) and 58 s (13,824 k-points) on 16 vCPUs (AMD EPYC)."]}}